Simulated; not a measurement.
{"fragment": "cyclo[C(CH)CCHCHCH]", "formula": "C6H4", "face": "IrSi(011)", "about": "Part of a network of reactions for the thermal atomic layer deposition of IrSi on itself. The slab was cut from the crystal at rev-vdW-DF2's lattice (a = 5.556, b = 3.295, c = 6.265 Å), and is 7.4 Å thick, with its lowest 50% of atoms held and Si outermost. In rev-vdW-DF2 it had the lowest surface energy, by only 1 to 3%, of 38 endings of 9 low-index faces that aren't polar, each in its smallest cell, at chemical potentials midway between those of the film's equilibria with its two neighbouring solids. In rev-vdW-DF2's tests of this slab with Cl, CO and an adatom, a finer k-mesh than the energies' moved an energy of adsorption by up to 0.03 eV (1.6%), and more held layers by 0.07 eV (4.1%), where the percentages are of those energies' mean size.", "method": "Plane-wave PAW DFT. rev-vdW-DF2 made the structures and vibrations, from starts that learned potentials proposed, and r²SCAN+rVV10, optB88-vdW and RPBE are single points on those structures. optB88-vdW is close kin to rev-vdW-DF2, so their agreement shows little, and RPBE has no dispersion, so it binds large fragments too weakly. A star marks what is adsorbed. Each fragment is alone in its cell on a clean face, where a film that grows is crowded and rough. Energies are electronic, with no zero-point energy unless they say so. The slab is Ir48Si48, with its lowest 48 atoms held, in a cell of 1.57 nm² by 25 Å, with a dipole correction. Its k-mesh is 2×2 shifted for structures and 2×2 shifted for energies, which are extrapolated from a Gaussian smearing of 0.2 eV. Each energy had a search for lower electronic states. rev-vdW-DF2's also tested for a magnet, and the other methods have spin only where it found one. Free molecules and solids were relaxed in rev-vdW-DF2 too, in cells and meshes of their own, and each method has one cutoff for them and the slab. Atoms count as bonded within 1.22 times the sum of their covalent radii plus 0.1 Å, and hollows of different stacking aren't told apart. Wavenumbers are with the slab held still, so by the reduced mass the stretch of a bond to one of its atoms is too low, by up to about half where that atom is much the lighter.", "search": "The learned potential PET-MAD relaxed 112 starts, which were made by docking it at random sites. It then tried 96 changes to the lowest. Another learned potential relaxed 144 more starts. DFT relaxed 5 of the proposed structures.", "known_errors": ["Against 9 binding energies of H, O and small molecules on Ru, Rh and Ir, derived from measurements, the mean absolute error was 0.33 eV (29% of the mean size) in rev-vdW-DF2, 0.49 (43%) in r²SCAN+rVV10, 0.33 (29%) in optB88-vdW and 0.29 (25%) in RPBE. In rev-vdW-DF2, all of them were too strong. RPBE's error is mostly that of NH₃ and two alkanes, which it binds too weakly or not at all. In rev-vdW-DF2, 7 differences between them of over 0.2 eV (0.61 on average) were 25% off, and 100% had the right sign. So rev-vdW-DF2 missed our pass mark (0.2 eV and 25%, with differences under 50% off and 85% right in sign). Trends between faces are barely tested. No measured case had a halogen, a precursor or a large ligand, or was on Mo or a compound.", "A random 75 early fragments were searched again, about three times as hard and from another seed. In rev-vdW-DF2 that found a state over 0.1 eV lower (3% of a mean formation energy) in 6 of them, by at most 0.8 eV. The larger ones among them had had about 50 to 65 starts on PET-MAD, where later ones have 112."], "formation_energy_eV": {"reaction": "6 CH4(g) → cyclo[C(CH)CCHCHCH]* + 10 H2(g)", "rev-vdW-DF2": 6.82, "r²SCAN+rVV10": 7.49, "optB88-vdW": 6.91, "RPBE": 8.48, "range": "1.66 eV, 22% of their mean size (0.67 eV without RPBE)", "signs": "agree"}, "in_rev-vdW-DF2": {"bonded": "C to 1 Ir and 1 Si (×2)", "bonds_to_the_slab_Å": {"C1–Si(s)": [1.85], "C1–Ir(s)": [2.27], "C4–Si(s)": [1.89], "C4–Ir(s)": [2.21]}, "own_bonds_Å": {"C1–C3": 1.44, "C3–C4": 1.48, "C4–C5": 1.45, "C5–C7": 1.39, "C3–C9": 1.4, "C7–C9": 1.42}, "bader_charge_e": -1.44, "bader_charges_e": {"C1": -0.76, "C3": -0.03, "C4": -0.73, "C5": -0.04, "C7": -0.03, "C9": -0.03}, "work_function_eV": {"clean": 4.95, "with_it": 4.73}, "d_band_centre_of_the_bonded_atoms_when_clean_eV": -2.11, "largest_move_of_a_slab_atom_Å": 0.18, "wavenumbers_cm-1": "65 105 176 245 282 344 423 571 625 668 702 721 795 817 852 891 945 1024 1074 1078 1140 1231 1263 1355 1383 1464 3050 3106 3118 3129", "poses_and_their_eV_above_it_on_the_structures_mesh": [["C to 1 Ir and 1 Si (×2)", 0.0], ["C to 1 Ir and 1 Si (×2)", 0.1], ["C to 1 Ir and 1 Si; C to 2 Ir and 1 Si; C to 1 Si", 0.21], ["C to 1 Si; C to 1 Ir and 1 Si", 0.3], ["C to 1 Ir and 1 Si (×2); C to 1 Si", 0.43]], "structure_Å": "C1 0.00 0.00 1.31; H2 0.91 -0.28 1.86; C3 -1.27 -0.04 2.00; C4 -2.52 0.17 1.24; C5 -3.56 0.35 2.23; H6 -4.62 0.47 2.00; C7 -2.99 0.21 3.49; H8 -3.53 0.25 4.43; C9 -1.60 -0.05 3.36; H10 -0.90 -0.22 4.18; Ir(s) -0.27 -1.06 -0.68; Si(s) -0.02 1.36 0.05; Ir(s) -2.30 0.96 -0.81; Si(s) -2.60 -1.33 0.09"}, "run_times": ["a search for a fragment's poses with the learned potential PET-MAD (106 atoms): 1,157 s on 16 vCPUs (Intel Xeon).", "relaxations with a learned potential, and not DFT (106 atoms): 20 s on one shared H100.", "rev-vdW-DF2 relaxation of a slab, 6 runs (96 to 106 atoms): 55 to 232 s each on 16 vCPUs (AMD EPYC).", "rev-vdW-DF2 single point on a slab, with a search for lower electronic states, 3 runs (96 to 106 atoms): 29 to 580 s each on 16 vCPUs (AMD EPYC, Intel Xeon).", "r²SCAN+rVV10 single point on a slab, with a search for lower electronic states, 2 runs (96 to 106 atoms): 116 to 509 s each on 16 vCPUs (AMD EPYC, Intel Xeon).", "optB88-vdW single point on a slab, with a search for lower electronic states, 2 runs (96 to 106 atoms): 31 to 66 s each on 16 vCPUs (AMD EPYC).", "RPBE single point on a slab, with a search for lower electronic states, 2 runs (96 to 106 atoms): 21 to 31 s each on 16 vCPUs (AMD EPYC).", "rev-vdW-DF2 force constants of an adsorbate by finite differences in the DFT code, 2 runs (106 atoms): 596 to 625 s each on 16 vCPUs (AMD EPYC)."]}